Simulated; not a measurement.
{"material": "amorphous SiO₂/largely crystalline HfO₂ with an oxide layer of La, at 3.6×10¹⁴ cations/cm²", "family": "thinner and thicker dipole layers between amorphous silica and largely crystalline hafnia", "design": {"dopant": "La", "codopant": null, "share": 50, "cations": 4}, "added_cations_1e14_per_cm2": {"La": 3.63}, "method": "Learned potentials made this structure. NEP89 quenched the two films, and PET-MAD relaxed them, and then, with every mass set to 25 u, melted the middle of the stack at 5000 K, held it at 3200 K for 4.5 ps, cooled it to 1400 K in 9 ps and then to 100 K, and relaxed it. r²SCAN at 500 eV (PAW, Γ point, dipole correction) then relaxed it for up to 12 steps, towards 0.12 eV/Å. Atoms tagged 0 stayed where the potentials put them, and those tagged 2 moved as one body. The undoped stacks' and crystalline oxides' values were calculated beforehand in the DFT code, with the same PAW files. A threshold shift is the vacuum step of a blank, which is the same stack with a layer of HfO₂, less this stack's. The blank's layer has as many cations as this one. What HSE06 adds to the blank is taken from a blank with eight. No cell was tested for whether bonds still join the silica to the hafnia.", "check_against_measurements": "At this dose the method failed its check. With La, Al and Y, mean shifts from the blank were 0.165 V off, where predicting no shift gives 0.166, though the three came out in the measured order. From the stack with no layer, which wasn't the check's zero, they were 0.05 V off. The measured values were interpolated or scaled from other doses, and the other elements and quantities are unchecked at this one. Measured with La alone, in other stacks: −55 mV for each 10¹⁴/cm² (Suarez-Segovia et al., IEEE Electron Device Letters), and −0.35 V from a cap of unknown dose (Sato et al., VLSI Symposium 2008).", "limits": "There is no silicon channel, gate metal or fixed charge, and the layer was put at the interface by hand. The potentials have no explicit long-range electrostatics. PET-MAD's energies favour large dipoles more than r²SCAN's do, so it probably exaggerates differences between layers. The slab's free faces can set its gap. The melt's height is fixed by an assumed volume for each oxide, which the added thickness mostly repeats.", "note": "This is one small glass. Its step scatters from glass to glass by 0.6 to 1.2 V, depending on the layer, so only the mean of many is a prediction. A state's shares are as the DFT code divides it among the atoms, and another division would give other shares.", "zero_of_the_shifts": "The blank only adds HfO₂ to HfO₂, which should shift nothing, yet its vacuum step lies 0.21 ± 0.05 V from that of the stack with no layer, for an unknown cause. So the zero of these shifts is unsure by about that much, and those from the blank were mostly more negative than the measured ones.", "threshold_shift_of_all_cells_V": {"mean": -0.358, "standard_error": 0.069, "cells": 128, "mean_from_the_stack_with_no_layer": -0.145}, "r2SCAN": {"vacuum_step_hafnia_less_silica_eV": -1.42, "slab_gap_eV": 4.082, "highest_filled_state_shares": {"Si": 0.02, "O": 0.95, "Hf": 0.01, "La": 0.02}, "lowest_empty_state_shares": {"Si": 0.0, "O": 0.45, "Hf": 0.55, "La": 0.0}, "threshold_shift_V": 0.731, "largest_force_left_eV_per_angstrom": 0.11, "dopants": {"La": {"effective_coordination_number": 5.26, "oxygen_bond_angstrom": 2.418, "share_of_its_oxygens_on_Si": 0.45, "share_of_its_oxygens_on_Hf": 0.75}}, "Si_O_Si_bridges": 43, "oxygens_on_one_Si": 10, "O_O_bonds": 0}, "structure_from_the_learned_potentials": {"cell_angstrom": [10.5, 10.5, 28.0], "elements": "Si O O O O O O O O O Si O Si O O Si Si Si O O O O Si O O O O O Si O O Si O O O Si Si O O O O O O O O Si O Si O O Si Si Si O Si Si Si Si O O Si O O Si O O O Si O O Si O O O Hf Hf Hf O O Hf Hf O O O O Hf O O O Hf O O Hf O O O Hf O O Hf Hf Hf O Hf O O O O Hf O Hf O O O Hf Hf O O O O Hf O Hf O Hf O O O O Hf O O O O O O O Hf O O O O Hf Hf O O O O O O La La La La", "tags": "1011111110001011000010010010010011111100010010001011111110001100110001112112111111112222111212121212212112212222211121222121221212221121112112221111111111", "positions_angstrom": [[7.794, 4.112, 12.956], [1.604, 3.578, 8.607], [8.924, 1.727, 9.533], [10.256, 3.769, 10.462], [6.404, 3.808, 13.702], [8.2, 9.729, 9.855], [7.666, 0.056, 12.331], [7.886, 5.622, 12.357], [5.666, 9.692, 10.619], [5.848, 6.997, 8.97], [1.526, 3.075, 7.074], [8.261, 9.441, 5.343], [9.226, 2.601, 10.843], [1.726, 1.472, 7.009], [8.981, 3.867, 14.076], [0.471, 8.367, 11.813], [8.939, 3.014, 5.989], [4.393, 4.19, 7.016], [9.164, 0.213, 7.466], [5.529, 4.785, 5.958], [4.39, 1.411, 10.275], [5.599, 0.946, 6.172], [9.341, 0.075, 5.848], [3.983, 9.461, 15.677], [7.541, 5.536, 7.527], [2.897, 3.779, 6.41], [3.455, 1.261, 12.838], [0.413, 10.182, 5.586], [8.28, 0.438, 8.786], [3.09, 7.526, 8.85], [4.138, 5.215, 8.249], [7.196, 8.347, 5.975], [2.023, 4.962, 10.856], [7.419, 8.071, 11.742], [9.903, 7.125, 11.898], [9.263, 0.445, 12.741], [2.088, 8.778, 9.22], [4.144, 3.582, 11.606], [1.435, 9.415, 7.826], [3.192, 10.084, 5.938], [8.231, 4.339, 5.286], [8.611, 9.281, 18.546], [5.116, 2.912, 7.712], [6.744, 0.899, 8.501], [8.317, 6.632, 9.782], [7.1, 5.345, 5.968], [7.702, 2.66, 7.013], [7.386, 6.855, 8.471], [3.006, 9.76, 10.134], [7.171, 6.848, 5.287], [1.354, 3.655, 10.195], [4.317, 6.496, 9.21], [3.499, 2.096, 11.472], [7.932, 3.182, 11.614], [4.452, 10.392, 9.775], [8.395, 6.814, 11.404], [7.183, 9.525, 11.113], [1.708, 10.411, 6.57], [7.702, 8.119, 7.504], [9.097, 1.572, 5.197], [6.022, 7.003, 15.613], [3.328, 5.523, 13.165], [4.488, 10.1, 8.167], [6.295, 1.896, 7.31], [0.838, 8.465, 10.215], [9.066, 0.926, 14.289], [5.653, 8.899, 5.993], [4.717, 10.113, 6.558], [10.487, 3.394, 6.5], [1.981, 2.332, 10.88], [3.456, 5.049, 11.662], [4.302, 6.131, 10.782], [4.653, 5.958, 22.802], [9.044, 3.267, 18.722], [2.007, 4.158, 15.663], [6.092, 9.461, 21.276], [10.127, 9.597, 17.218], [2.366, 4.134, 17.671], [10.407, 4.201, 16.611], [7.375, 7.618, 18.67], [1.918, 7.7, 18.648], [3.753, 1.057, 17.538], [6.504, 2.383, 19.16], [0.974, 2.544, 15.088], [2.212, 5.96, 22.751], [0.842, 2.46, 21.271], [9.904, 9.46, 22.802], [4.977, 0.711, 20.985], [3.53, 6.564, 18.342], [7.531, 0.7, 18.536], [7.525, 3.366, 16.441], [10.226, 7.71, 20.988], [5.703, 4.167, 15.514], [4.978, 7.709, 20.989], [1.725, 8.214, 12.768], [10.228, 4.211, 20.986], [4.76, 9.781, 17.464], [2.212, 2.46, 22.744], [6.176, 7.962, 16.983], [8.758, 4.208, 22.38], [6.095, 2.46, 21.281], [3.921, 4.774, 18.782], [9.904, 5.959, 22.802], [7.325, 4.183, 18.425], [9.001, 8.698, 15.761], [4.978, 4.208, 20.988], [2.253, 0.707, 20.789], [6.161, 5.91, 19.218], [0.843, 5.96, 21.276], [2.212, 9.463, 22.749], [3.505, 4.207, 22.377], [7.463, 2.462, 22.758], [7.506, 4.205, 20.795], [5.985, 8.027, 14.387], [0.31, 4.096, 18.577], [9.385, 2.586, 15.616], [7.505, 0.715, 20.796], [1.098, 2.345, 19.169], [7.504, 7.709, 20.794], [4.653, 9.459, 22.8], [3.506, 0.708, 22.374], [9.019, 0.965, 17.059], [6.092, 5.958, 21.278], [6.177, 9.542, 19.134], [3.507, 7.708, 22.378], [7.462, 9.463, 22.749], [4.714, 6.02, 15.619], [2.255, 4.211, 20.79], [0.798, 9.508, 19.13], [8.757, 7.709, 22.378], [9.906, 2.458, 22.8], [10.226, 0.709, 20.984], [10.115, 9.623, 12.461], [5.308, 4.143, 17.591], [4.653, 2.457, 22.803], [3.829, 3.304, 15.3], [6.402, 0.393, 16.9], [2.138, 0.621, 18.591], [7.463, 5.961, 22.751], [1.211, 0.299, 16.842], [8.491, 6.095, 18.025], [2.255, 7.709, 20.794], [0.842, 9.46, 21.274], [8.758, 0.709, 22.379], [1.404, 5.932, 15.14], [9.934, 1.618, 11.91], [3.246, 9.286, 18.672], [0.858, 5.962, 19.197], [7.176, 5.875, 15.568], [0.723, 7.854, 17.046], [3.107, 7.426, 14.299], [9.63, 6.372, 15.71], [2.902, 1.012, 15.0], [7.226, 9.868, 14.965]]}, "structure_after_r2SCAN": {"cell_angstrom": [10.5, 10.5, 28.0], "elements": "Si O O O O O O O O O Si O Si O O Si Si Si O O O O Si O O O O O Si O O Si O O O Si Si O O O O O O O O Si O Si O O Si Si Si O Si Si Si Si O O Si O O Si O O O Si O O Si O O O Hf Hf Hf O O Hf Hf O O O O Hf O O O Hf O O Hf O O O Hf O O Hf Hf Hf O Hf O O O O Hf O Hf O O O Hf Hf O O O O Hf O Hf O Hf O O O O Hf O O O O O O O Hf O O O O Hf Hf O O O O O O La La La La", "tags": "1011111110001011000010010010010011111100010010001011111110001100110001112112111111112222111212121212212112212222211121222121221212221121112112221111111111", "positions_angstrom": [[7.67, 4.07, 12.816], [1.604, 3.578, 8.607], [8.974, 1.698, 9.512], [10.26, 3.776, 10.458], [6.265, 3.699, 13.492], [8.163, 9.689, 9.803], [7.564, 0.101, 12.205], [7.791, 5.622, 12.32], [5.592, 9.636, 10.607], [5.848, 6.997, 8.97], [1.526, 3.075, 7.074], [8.261, 9.441, 5.343], [9.209, 2.62, 10.8], [1.726, 1.472, 7.009], [8.845, 3.796, 13.925], [0.386, 8.374, 11.733], [8.939, 3.014, 5.989], [4.393, 4.19, 7.016], [9.164, 0.213, 7.466], [5.529, 4.785, 5.958], [4.379, 1.404, 10.164], [5.599, 0.946, 6.172], [9.341, 0.075, 5.848], [3.868, 9.432, 15.416], [7.541, 5.536, 7.527], [2.897, 3.779, 6.41], [3.595, 1.238, 12.725], [0.413, 10.182, 5.586], [8.28, 0.438, 8.786], [3.092, 7.526, 8.834], [4.138, 5.215, 8.249], [7.196, 8.347, 5.975], [2.029, 4.969, 10.806], [7.394, 8.082, 11.729], [9.856, 7.105, 11.914], [9.154, 0.443, 12.662], [2.06, 8.751, 9.202], [4.194, 3.587, 11.436], [1.435, 9.415, 7.826], [3.192, 10.084, 5.938], [8.231, 4.339, 5.286], [8.396, 9.182, 18.271], [5.116, 2.912, 7.712], [6.744, 0.899, 8.501], [8.319, 6.635, 9.775], [7.1, 5.345, 5.968], [7.702, 2.66, 7.013], [7.386, 6.855, 8.471], [2.95, 9.75, 10.127], [7.171, 6.848, 5.287], [1.352, 3.65, 10.188], [4.316, 6.5, 9.202], [3.544, 2.1, 11.381], [7.856, 3.213, 11.435], [4.402, 10.363, 9.759], [8.348, 6.807, 11.393], [7.128, 9.504, 11.037], [1.708, 10.411, 6.57], [7.702, 8.119, 7.504], [9.097, 1.572, 5.197], [5.852, 6.897, 15.391], [3.278, 5.377, 13.129], [4.488, 10.1, 8.167], [6.295, 1.896, 7.31], [0.782, 8.398, 10.145], [8.92, 0.842, 14.214], [5.653, 8.899, 5.993], [4.717, 10.113, 6.558], [10.487, 3.394, 6.5], [1.986, 2.336, 10.895], [3.464, 5.02, 11.599], [4.291, 6.166, 10.786], [4.441, 5.878, 22.535], [8.878, 3.221, 18.412], [1.853, 4.122, 15.387], [5.88, 9.381, 21.009], [9.895, 9.513, 16.932], [2.205, 4.081, 17.409], [10.267, 4.181, 16.36], [7.174, 7.536, 18.406], [1.696, 7.624, 18.377], [3.544, 0.982, 17.308], [6.323, 2.305, 18.904], [0.817, 2.5, 14.863], [2.0, 5.88, 22.484], [0.63, 2.38, 21.003], [9.692, 9.379, 22.535], [4.765, 0.63, 20.717], [3.31, 6.51, 18.042], [7.335, 0.628, 18.279], [7.321, 3.279, 16.211], [10.014, 7.63, 20.721], [5.508, 4.074, 15.284], [4.766, 7.628, 20.722], [1.651, 8.342, 12.682], [10.016, 4.13, 20.719], [4.565, 9.723, 17.243], [2.0, 2.38, 22.477], [6.001, 7.901, 16.716], [8.546, 4.128, 22.112], [5.883, 2.379, 21.014], [3.754, 4.736, 18.52], [9.692, 5.879, 22.535], [7.139, 4.117, 18.163], [8.76, 8.632, 15.476], [4.766, 4.128, 20.721], [2.041, 0.627, 20.522], [5.919, 5.836, 18.95], [0.631, 5.88, 21.009], [2.0, 9.383, 22.482], [3.294, 4.127, 22.11], [7.251, 2.382, 22.491], [7.294, 4.125, 20.528], [5.74, 7.884, 14.135], [0.158, 4.035, 18.316], [9.224, 2.532, 15.481], [7.293, 0.635, 20.528], [0.899, 2.261, 18.896], [7.292, 7.629, 20.527], [4.441, 9.378, 22.533], [3.294, 0.628, 22.107], [8.859, 0.908, 16.904], [5.88, 5.878, 21.011], [5.955, 9.462, 18.879], [3.295, 7.628, 22.111], [7.25, 9.383, 22.482], [4.54, 5.93, 15.478], [2.043, 4.131, 20.523], [0.568, 9.432, 18.864], [8.545, 7.629, 22.111], [9.694, 2.378, 22.532], [10.014, 0.629, 20.717], [9.985, 9.631, 12.292], [5.119, 4.043, 17.349], [4.441, 2.377, 22.536], [3.656, 3.199, 15.085], [6.213, 0.327, 16.646], [1.907, 0.53, 18.322], [7.251, 5.88, 22.484], [1.004, 0.205, 16.562], [8.274, 6.025, 17.776], [2.043, 7.629, 20.527], [0.63, 9.38, 21.007], [8.546, 0.629, 22.112], [1.229, 5.894, 14.862], [9.86, 1.66, 11.925], [3.018, 9.204, 18.393], [0.648, 5.904, 18.936], [7.003, 5.781, 15.32], [0.513, 7.784, 16.769], [3.01, 7.388, 14.137], [9.462, 6.307, 15.392], [2.7, 0.944, 14.79], [6.929, 9.78, 14.688]]}, "run_times": ["melt and quench of 2 cells with the learned potential PET-MAD, 64 runs (154 atoms): 1,943 to 4,357 s each on 4 vCPUs (AMD EPYC, Intel Xeon).", "r²SCAN relaxation, 128 runs (154 atoms): 103 to 865 s each on 16 vCPUs (AMD EPYC, Intel Xeon).", "HSE06 single point, 4 runs (154 atoms): 361 to 417 s each on 16 vCPUs (AMD EPYC)."]}